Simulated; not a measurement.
{"formula": "Nb3W3Mo2", "space_group": "Immm", "property": "plasma frequency and Fermi velocity", "method": {"name": "r²SCAN", "program": "The DFT code and BoltzTraP2 26.3.1", "known_error": "In our tests on 28 metals, its plasma frequencies missed the measured ones by 13% in the median and were mostly too high, most of all in the magnets Fe and FeSn, at 1.7 and 2.6 times the measured."}, "notes": ["BoltzTraP2 interpolated the bands from 613 irreducible k-points. The sums over the Fermi surface are at 300 K, without spin–orbit coupling. The plasma frequency is Drude's, unscreened. All electrons are taken to have one mean free path λ, which isn't calculated. Correlations that make electrons heavier are left out."], "values": {"plasma_frequency_eV": 7.06, "rms_fermi_velocity_1e5_m_per_s": 8.18, "resistivity_times_mean_free_path_1e-16_ohm_m2": 8.68, "lowest_plasma_frequency_eV": 6.25, "highest_plasma_frequency_eV": 7.47, "resistivity_times_mean_free_path_along_best_axis_1e-16_ohm_m2": 7.95, "resistivity_times_mean_free_path_along_worst_axis_1e-16_ohm_m2": 10.5}, "structure": {"cell": {"a": 4.525, "b": 4.543, "c": 12.82}, "sites": [["Nb", "2a", 0, 0, 0], ["Nb", "4j", 0.5, 0, 0.1269], ["W", "2c", 0.5, 0.5, 0], ["W", "4j", 0.5, 0, 0.3736], ["Mo", "4i", 0, 0, 0.2499]], "relaxed_in": "r²SCAN", "starting_structure": "a calculated one from the Alexandria database"}, "ground_state": {"method": "r²SCAN", "program": "dft", "energy_above_hull_meV_per_atom": 15, "magnetic_order": "none"}, "notes_on_the_results": {"notes": ["The plasma frequency is 7.47 eV along b, 7.39 along a and 6.25 along c, with a root mean square of 7.06. On their own k-mesh, these sums have 0.47 states per eV and atom at the Fermi level.", "The resistivity times λ is 7.95 × 10⁻¹⁶ Ω m² along b, 8.01 along a and 10.5 along c, with a harmonic mean of 8.68."]}, "run_times": {"this_property": ["r²SCAN single point with band energies (8 atoms, 432 k-points, bands at 110 k-points): 19 s on 4 vCPUs (AMD EPYC).", "r²SCAN single point with band energies, 4 runs (8 atoms, 432 k-points): from 10 s (bands at 258 k-points) to 16 s (bands at 613 k-points) on 16 vCPUs (AMD EPYC), summing to 51 s.", "BoltzTraP2, band interpolation and Boltzmann transport, 3 runs (8 atoms, 8 bands): from 13 s (110 irreducible k-points) to 21 s (613 irreducible k-points) on 4 vCPUs (AMD EPYC), summing to 53 s.", "Together these used 18 vCPU-minutes."]}}